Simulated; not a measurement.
{"formula": "Y(SH)S", "space_group": "P2_1/m", "property": "spin–orbit splittings at the band edges", "method": {"name": "r²SCAN with spin–orbit coupling", "program": "dft", "known_error": "In our tests on 11 semiconductors with no atom heavier than tellurium, r²SCAN's split-off energies were typically 5% under the measured ones (in Carrier and Wei, arXiv:cond-mat/0403409), while its gaps are usually too narrow, and its spin splittings have had only one test against measurement (Sakano et al., arXiv:1205.3005)."}, "notes": ["The bands, and so the gap, were made self-consistent with spin–orbit coupling, with no atom moved.", "The crystal has an inversion, which with time reversal keeps every level twofold, so no band's spins are split.", "Coordinates of k are in the reciprocal axes of the conventional cell.", "The remaining notes are on the crystal's structure and ground state.", "The gap in r²SCAN is typically 20 to 30% too narrow, by our tests."], "values": {"r²SCAN_gap_without_the_coupling_eV": 2.44, "r²SCAN_gap_with_the_coupling_eV": 2.44, "valence_top_at": "zone-boundary point k = (0.5, 0, 0)", "conduction_bottom_at": "Γ", "valence_spin_splitting_meV": 0, "valence_spin_splitting_coefficient_α_eV_Å": 0, "conduction_spin_splitting_meV": 0, "conduction_spin_splitting_coefficient_α_eV_Å": 0}, "structure": {"cell": {"a": 5.383, "b": 4.182, "c": 7.218, "beta": 109.18}, "sites": [["Y", "2e", 0.1701, 0.25, 0.3182], ["H", "2e", 0.505, 0.25, 0.9224], ["S", "2e", 0.7213, 0.25, 0.4253], ["S", "2e", 0.7606, 0.25, 0.9389]], "relaxed_in": "r²SCAN", "starting_structure": "a calculated one, made by putting other elements into a structure from the Materials Project or the Crystallography Open Database and relaxing it with the learned potential PET-OMat"}, "ground_state": {"method": "r²SCAN", "program": "dft", "energy_above_hull_meV_per_atom": 7, "magnetic_order": "none"}, "notes_on_the_results": {"notes": ["Without the coupling, neither edge is a threefold level that lies clear of the other bands, so no split-off energy is given."]}, "run_times": {"this_property": ["r²SCAN+SOC single point with band energies (8 atoms, 72 k-points, with a search for the band edges over many further k-points): 5 s on 16 vCPUs (Intel Xeon)."]}}